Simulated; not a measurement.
{"defect": "interstitial Ga", "place": "7.0 Å into the amorphous InGaZnO₄ from interface 2, amorphous InGaZnO₄ over amorphous SiO₂", "stack": "amorphous SiO₂ on amorphous InGaZnO₄ (model 2)", "series": ["interstitial Ga in a stack of amorphous SiO₂ on amorphous InGaZnO₄ (model 2), by its depth at interface 2, amorphous InGaZnO₄ over amorphous SiO₂"], "model": "The clean cell has 245 atoms and is 11.0 × 11.0 Å in the plane. It repeats 14 Å of amorphous InGaZnO₄ and 13 Å of amorphous SiO₂, with no vacuum. The periodic stack has 14 Å of amorphous InGaZnO₄ and 13 Å of amorphous SiO₂, with two abrupt interfaces and no hydrogen. Both glasses were melted and quenched together, with walls to keep their cations from mixing, on the learned potential NEP89, and then annealed on the learned potential PET-MAD, while a restraint kept the layers from polarising along the normal. This one was chosen from 8 that r²SCAN relaxed, by their energies, gaps, built-in fields and odd coordinations. r²SCAN aged it by keeping whichever of 280 local disturbances lowered it, and relaxed its atoms and its period at a fixed area. It is one model of many possible local structures.", "method": "Plane-wave PAW DFT in our DFT code, with waves that fade out about a cutoff of 510 eV and end at 561, the one k-point (¼, ¼, ¼) and 0.01 eV of Gaussian smearing. The meta-GGA r²SCAN and the screened hybrid HSE06 each relaxed all the atoms, at a fixed lattice. The learned potential PET-MAD, which knows no charge, relaxed 82 starts near this site and proposed 32 forms. Rough neutral single points, and then the relaxed states' orbitals, suggested which charges could be stable with the Fermi level between about -0.2 and 2.9 eV on HSE06's scale below. No charge past ±4 was tried, nor past ±2 in a cell that differs from the clean one only by an O atom or an added H. r²SCAN relaxed the likeliest forms, and some that were built by rule, with the charge +3, +2 or 0. In each charge that it held, it also relaxed any new form among the lowest two that another learned potential found from those forms and 32 or more distortions. That search had two rounds, whose starts and forms are counted together, repeats included. The second had more and other distortions, and handed up to twice as many forms to r²SCAN. HSE06 relaxed the lowest of them and further starts, with the charge +3 or +2. Each charge's lowest state was then solved again, in every functional, with a free spin and a search for lower electronic states. A charge counts only if it stays at the defect. Its periodic images are removed by this study's own solution of Komsa and Pasquarello's model, with a Gaussian charge and a fitted dipole between layers of calculated permittivity, lined up at the far atoms. As a check, HSE06 relaxed each state again in a cell of twice the area, without that search. A layer's band edges are calculated apart, in the same functional on a k-mesh, and lined up by the potential at its inner atoms. They are the bulk material's, and lack a thin layer's confinement, though a monolayer's are those of the lone sheet. A crystal's have r²SCAN's shift from spin–orbit coupling, which nothing else has, and a glass's lie in the tails of its bands. No energy has vibrations or temperature.", "known_errors": "Against 10 measured levels of dangling bonds at Si and SiC under SiO₂, HSE06 was 0.58 eV off on average (28% of the gap). That failed our check, as it did no better between like cases than predicting no change. On Si its +1/0 levels were on average 0.31 eV too low (28%), and its 0/−1 levels 0.13 eV too high (12%). On SiC those of a C adatom over a second-layer C, which may not be the measured centre, were 2.01 eV too high (62%). Against 46 measured levels of main-group defects in bulk crystals, placed in the middle of such stacks' channels, HSE06 gave a value for 43, and was 0.13 eV off on average (7% of the gap). That missed our marks, but beat predicting no change between like cases. Against 24 measured levels of transition metals placed likewise, HSE06 was 0.18 eV off on average (13% of the gap). That passed our check. Against 9 measured levels in insulators, which are less surely assigned, HSE06 gave a value for 7, and was 0.54 eV off on average (8% of the insulator's calculated gap), mostly too low. That missed our marks, but beat predicting no change between like cases. Against 36 measured valence offsets at insulators, HSE06 was 0.73 eV off on average (36% of their size), mostly too low. That missed our marks, but beat predicting no change between like cases. HSE06's isotropic hyperfine couplings were a median of 22% from 9 measured ones. That missed our marks, but beat predicting no change between like cases. This stack's HSE06 barrier for holes from amorphous InGaZnO₄ into amorphous SiO₂, as a mean over its interfaces, is 0.48 eV (30%) under one laboratory's measurement. A 4×4 k-mesh moved r²SCAN's formation energies of seven defects by up to 0.03 eV (about 1%) in a stack on Si that is 12 Å wide, and a Si vacancy's by 0.18 eV (about 5%) in one of 11 Å. The search for forms had one round unless the method says two, and it can miss a lower one, above all in a glass. After one round, a harder search put some charge over 0.1 eV lower in r²SCAN in 18 of 70 random defects, by 0.55 eV on average (19% of those formation energies) and up to 1.3. After two, a third round did so in 8 of 50 others, by 0.47 eV on average (23% of those formation energies) and up to 1.0. A state with fewer than two unpaired electrons had our DFT code's light search for lower electronic states, and its standard one lowered none of 180 such states. In 139 defects, VASP's r²SCAN levels on the same structures differed by 0.02 eV on average (0.8% of the first layer's HSE06 gap).", "notes": ["In HSE06 these atoms have left their sites in the clean stack, by up to 2.3 Å: in charge +3, Zn57. The energies and levels of such a charge include that rearrangement.", "In HSE06's charge +3 the added atom has displaced one of the stack's own, which leaves Ga8 as the interstitial. ", "A cell of twice the area moves HSE06's energy of charge +3 by +0.41 eV, so the values aren't converged to better than that.", "None of the other charges that were tried gave HSE06 a deep level in that range. This cell can't show a shallow level."], "conventions": "Edges, levels and orbitals count from each functional's own valence edge of amorphous InGaZnO₄, where that layer comes nearest to the defect. A formation energy has the Fermi level there, and exchanges atoms with α-Ga. A solid element has its r²SCAN structure, a dense k-mesh, and no spin unless it's Cr, Mn, Fe, Co or Ni. A hybrid's energy for a metal is a doubtful zero, as the program often warned there of an unstable state, and its search lowered Co and Ni by 0.1 to 0.3 eV an atom. Atoms keep their numbers in the clean stack. The near atoms' places count from the defect's centre, with z across the layers. Each is at its periodic image nearest that, so a bond may cross the cell's edge. An IAO charge is an atom's charge in our DFT code's intrinsic atomic orbitals.", "band_edges_eV": {"HSE06": {"amorphous InGaZnO₄": {"valence": 0.0, "conduction": 2.62}, "amorphous SiO₂": {"valence": -0.75, "conduction": 6.73}}, "HISS": {"amorphous InGaZnO₄": {"valence": 0.0, "conduction": 3.55}, "amorphous SiO₂": {"valence": -0.88, "conduction": 7.66}}, "TASK": {"amorphous InGaZnO₄": {"valence": 0.0, "conduction": 2.47}, "amorphous SiO₂": {"valence": -0.94, "conduction": 7.56}}, "r²SCAN": {"amorphous InGaZnO₄": {"valence": 0.0, "conduction": 1.51}, "amorphous SiO₂": {"valence": -0.71, "conduction": 5.65}}}, "lowest held charges as the Fermi level rises through the gap of amorphous InGaZnO₄": {"HSE06": ["+3"], "HISS": ["+3"], "TASK": ["+3"], "r²SCAN": ["+3"]}, "charge_states": [{"charge": "+3", "formation_energy_eV": {"HSE06": -7.71, "HISS": -9.44, "r²SCAN": -5.12}, "in_HSE06": {"net_spin_moment_mu_B": 0, "atoms": [{"atom": "Ga246", "bonds_angstrom": {"O70": 1.825, "O69": 1.855, "O188": 1.869, "O85": 1.951}, "bond_angles_degrees": [88.7, 95.3, 104.5, 107.7, 128.8, 134.8], "iao_charge": 1.06}, {"atom": "Ga8", "bonds_angstrom": {"O238": 1.808, "O88": 1.906, "O85": 1.933, "O214": 1.946}, "bond_angles_degrees": [82.3, 89.5, 91.9, 116.4, 120.6, 145.0], "iao_charge": 1.02, "iao_charge_in_the_clean_stack": 1.0}, {"atom": "O69", "bonds_angstrom": {"Ga18": 1.832, "Ga246": 1.855, "Zn51": 2.09}, "bond_angles_degrees": [108.3, 109.9, 128.9], "iao_charge": -0.89, "iao_charge_in_the_clean_stack": -0.9}, {"atom": "O70", "bonds_angstrom": {"Ga246": 1.825, "Zn49": 1.962, "In39": 2.092}, "bond_angles_degrees": [113.5, 117.7, 126.3], "iao_charge": -0.95, "iao_charge_in_the_clean_stack": -0.97}, {"atom": "O188", "bonds_angstrom": {"Ga246": 1.869, "Zn46": 1.998, "In35": 2.133, "Zn54": 2.199}, "bond_angles_degrees": [84.3, 96.8, 98.8, 113.0, 124.2, 140.2], "iao_charge": -1.0, "iao_charge_in_the_clean_stack": -1.01}, {"atom": "In40", "bonds_angstrom": {"O215": 2.027, "O82": 2.134, "O122": 2.149, "O78": 2.176, "O181": 2.196}, "iao_charge": 1.25, "iao_charge_in_the_clean_stack": 1.24}, {"atom": "O214", "bonds_angstrom": {"Ga1": 1.906, "Ga8": 1.946, "Zn57": 2.061, "Zn52": 2.077}, "bond_angles_degrees": [81.2, 82.3, 94.4, 109.1, 116.8, 155.6], "iao_charge": -0.98, "iao_charge_in_the_clean_stack": -1.04}, {"atom": "Zn53", "bonds_angstrom": {"O227": 1.943, "O135": 1.993, "O92": 2.157, "O68": 2.202}, "bond_angles_degrees": [80.8, 88.1, 90.9, 108.0, 127.0, 142.1], "iao_charge": 1.53, "iao_charge_in_the_clean_stack": 1.53}], "new_bonds_angstrom": {"Ga8–O88": 1.91, "Ga8–O214": 1.95, "In29–O98": 2.47, "In40–O78": 2.18, "Zn53–O92": 2.16, "Zn57–O71": 2.14, "Zn57–O75": 1.98, "Zn57–O208": 2.0, "O69–Ga246": 1.86, "O70–Ga246": 1.82, "O85–Ga246": 1.95, "O188–Ga246": 1.87}, "broken_bonds_angstrom": {"Ga8–O69": 3.64, "Ga8–O70": 4.18, "Ga8–O188": 3.86, "In40–O214": 3.37, "Zn53–O73": 3.38, "Zn57–O85": 2.85, "Zn57–O88": 3.65, "Zn57–O238": 4.13}, "largest_move_of_a_host_atom_angstrom": {"within 5 Å": 2.63, "beyond": 0.86}, "included_correction_for_periodic_images_eV": 0.07, "near_atoms_angstrom": {"Ga246": [0.0, 0.0, 0.0], "O70": [-0.86, 1.46, -0.69], "O69": [-1.15, -1.42, -0.34], "O188": [1.53, -0.87, -0.63], "O85": [1.03, 0.59, 1.55], "O238": [-1.45, 0.37, 2.42], "Zn46": [2.71, -0.42, 0.92], "Ga8": [0.11, -0.4, 2.92], "O88": [0.54, -2.07, 2.1], "Zn51": [-0.71, -3.01, 0.94], "Zn49": [-2.71, 1.78, -0.12], "In39": [0.44, 2.86, -1.54], "Ga18": [-2.96, -1.39, -0.61], "In35": [1.09, -2.5, -1.94], "O236": [1.95, 1.68, -2.37], "Zn54": [3.1, 0.1, -1.83], "O72": [-3.63, 0.0, 0.4], "O214": [1.09, -1.18, 4.41], "Ga1": [1.51, -2.79, 3.48], "Zn57": [2.33, 0.43, 4.08], "O227": [2.41, -3.84, -2.79], "O68": [1.59, 4.69, -2.1], "O215": [-2.12, -2.84, 4.96], "Zn52": [2.1, -1.17, 6.23], "Zn53": [3.55, -5.38, -2.48], "O135": [4.92, -4.87, -1.13], "In40": [-0.87, -2.89, 6.55], "O82": [-1.61, -1.02, 7.26], "O181": [0.93, -2.03, 7.47], "O92": [4.81, -4.68, -4.09], "O122": [0.24, -4.63, 7.17], "O78": [-2.34, -3.8, 7.87]}}, "change of HSE06's formation energy in a cell of twice the area, eV": 0.41, "higher_forms_without_the_electronic_search": {"r²SCAN": [{"eV_higher": 0.04, "net_spin_moment_mu_B": 0, "new_bonds_angstrom": {"Ga7–O228": 2.24, "Ga8–O88": 1.95, "Ga8–O96": 2.12, "Ga8–O214": 1.96, "In29–O98": 2.47, "In40–O78": 2.2, "Zn53–O92": 2.19, "Zn57–O71": 2.18, "Zn57–O75": 1.96, "Zn57–O208": 1.96, "O69–Ga246": 1.87, "O70–Ga246": 1.83, "O85–Ga246": 1.93, "O188–Ga246": 1.91}, "broken_bonds_angstrom": {"Ga8–O69": 3.79, "Ga8–O70": 4.19, "Ga8–O188": 3.94, "In40–O214": 3.33, "Zn45–O63": 2.84, "Zn53–O73": 3.28, "Zn54–O228": 3.16, "Zn57–O85": 3.0, "Zn57–O88": 3.69, "Zn57–O238": 4.28}}, {"eV_higher": 0.91, "net_spin_moment_mu_B": 0, "new_bonds_angstrom": {"Ga10–O230": 1.9, "In27–O63": 2.28, "In37–O66": 2.37, "Zn49–O121": 2.02, "Zn53–O92": 2.05, "Zn53–O139": 2.07, "Zn59–O131": 2.14, "O65–Ga246": 2.03, "O66–Ga246": 1.94, "O70–Ga246": 2.02, "O231–Ga246": 1.93, "O238–Ga246": 1.89}, "broken_bonds_angstrom": {"Ga2–O231": 3.01, "Ga8–O238": 2.77, "Ga10–O231": 2.9, "In37–O139": 3.11, "In38–O65": 2.72, "Zn49–O66": 3.31, "Zn51–O179": 2.66, "Zn53–O68": 2.5, "Zn53–O73": 3.25, "Zn57–O238": 3.37, "Zn59–O109": 2.77}}, {"eV_higher": 1.14, "net_spin_moment_mu_B": 0, "new_bonds_angstrom": {"Ga18–O179": 2.14, "In27–O63": 2.25, "Zn49–O121": 1.99, "Zn53–O92": 2.15, "Zn53–O139": 2.15, "Zn59–O131": 2.2, "O65–Ga246": 1.91, "O66–Ga246": 1.86, "O70–Ga246": 1.88, "O238–Ga246": 1.82}, "broken_bonds_angstrom": {"Ga3–O65": 2.4, "Ga8–O238": 3.03, "In27–O179": 2.63, "In32–O234": 2.67, "In37–O139": 2.82, "Zn49–O66": 3.05, "Zn53–O73": 3.3}}]}}], "charges_tried_and_not_held": {"HSE06": {"+2": "an electron lay in the stack's own empty states, wholly or in part"}, "r²SCAN": {"+2": "an electron lay in the stack's own empty states, wholly or in part", "0": "an electron lay in the stack's own empty states, wholly or in part"}}, "agreement_of_the_functionals": {"formation_energies_of_one_sign": "1 of 1"}, "run_times": ["r²SCAN relaxation in our DFT code, 12 runs (245 to 246 atoms): 64 to 1,324 s each on 16 vCPUs (AMD EPYC, Intel Xeon).", "search of the defect's forms with the learned potential PET-MAD, 2 runs (246 atoms): 461 to 488 s each on 16 vCPUs (AMD EPYC).", "r²SCAN single point with a search for lower states in our DFT code, 3 runs (245 to 246 atoms): 119 to 342 s each on 16 vCPUs (AMD EPYC).", "r²SCAN rough single points on the proposed forms in our DFT code, 5 runs (246 atoms): 110 to 247 s each on 16 vCPUs (AMD EPYC, Intel Xeon).", "relaxations with a learned potential, and not DFT, 2 runs (246 atoms): 8 to 16 s each on one shared H100.", "HSE06 relaxation in our DFT code, 2 runs (245 to 246 atoms): 499 to 662 s each on 16 vCPUs (AMD EPYC, Intel Xeon 6975P-C).", "HSE06 single point with a search for lower states in our DFT code (245 atoms): 36 s on one H200.", "HSE06 relaxation in our DFT code (246 atoms): 848 s on 32 vCPUs (AMD EPYC 9755).", "HSE06 single point with a search for lower states in our DFT code (246 atoms): 1,170 s on 32 vCPUs (AMD EPYC 9755).", "HISS single point with a search for lower states in our DFT code (246 atoms): 795 s on 32 vCPUs (AMD EPYC).", "HISS single point with a search for lower states in our DFT code (245 atoms): 61 s on one H200.", "TASK single point with a search for lower states in our DFT code, 2 runs (245 to 246 atoms): 160 to 170 s each on 16 vCPUs (AMD EPYC).", "HSE06 relaxation in our DFT code (490 atoms): 28 s on one H200.", "HSE06 relaxation in our DFT code (491 atoms): 51 s on one H100."]}